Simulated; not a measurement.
{"series": "Permittivity and gap: Ruddlesden–Popper Sr₄M₃O₁₀, as a (001) film at +2% biaxial strain", "what_changes": "M", "about": "These values are gathered from the members' own records, and the series may have further members that aren't given here. A pair of members is compared in the methods that have both. The methods disagree on it if two put it in opposite orders, each by more than any stated margin, and it's otherwise too close to tell if one is within that margin. Signs are counted likewise. A percentage is null where the mean size is within the margin. Agreement between methods doesn't show that they're right.", "quantities": [{"quantity": "1000 over the static permittivity normal to the film", "methods_and_checks": [{"for": ["Hf", "Zr"], "about": "DFT in VASP at 0 K, in small ordered cells, from structures that the learned potential PET-MAD proposed. Each functional has its own relaxations. A ferroelectric cell's permittivity is that of one frozen domain. So a dopant or strain that makes it more polar can lower it here, and yet raise it at room temperature, by bringing the Curie point nearer. No such permittivity has a check against measurements. Of the checks against measurements that bear on such cells, r²SCAN+rVV10 passed 2 and missed 1, as the members' records say."}, {"for": ["Ti"], "about": "DFT in VASP at 0 K, in small ordered cells, from structures that the learned potential PET-MAD proposed. Each functional has its own relaxations. A ferroelectric cell's permittivity is that of one frozen domain. So a dopant or strain that makes it more polar can lower it here, and yet raise it at room temperature, by bringing the Curie point nearer. No such permittivity has a check against measurements. Of the checks against measurements that bear on such cells, r²SCAN+rVV10 passed 2 and missed 3, as the members' records say."}], "members": [{"member": "Hf", "note": "Its own record lists a doubt.", "r²SCAN+rVV10": 55.8, "PBEsol": 53.1, "LDA": 56.2}, {"member": "Ti", "note": "By formal charges, its ions' shifts give a polarisation in µC/cm² of 16.3 in r²SCAN+rVV10, 18.4 in PBEsol and 14.9 in the LDA. Its own record lists a doubt.", "r²SCAN+rVV10": 34.2, "PBEsol": 32.8, "LDA": 35.1}, {"member": "Zr", "note": "Its own record lists a doubt.", "r²SCAN+rVV10": 51.3, "PBEsol": 48.7, "LDA": 52.4}], "agreement": {"margin": 0.6, "all methods": {"on_each_member's_sign": {"agree": 3, "disagree": 0}, "on_each_pair's_order": {"agree": 3, "disagree": 0}}, "PBEsol against r²SCAN+rVV10": {"on_each_member's_sign": {"agree": 3, "disagree": 0}, "on_each_pair's_order": {"agree": 3, "disagree": 0}, "mean_difference": -2.23, "mean_absolute_difference_as_percent_of_the_mean_size": 4.7, "mean_absolute_difference_in_changes_between_members_as_percent_of_their_mean_size": 6.0}, "LDA against r²SCAN+rVV10": {"on_each_member's_sign": {"agree": 3, "disagree": 0}, "on_each_pair's_order": {"agree": 3, "disagree": 0}, "mean_difference": 0.8, "mean_absolute_difference_as_percent_of_the_mean_size": 1.7, "mean_absolute_difference_in_changes_between_members_as_percent_of_their_mean_size": 3.2}}}, {"quantity": "1000 over the mean static permittivity", "methods_and_checks": [{"for": ["Hf", "Zr"], "about": "DFT in VASP at 0 K, in small ordered cells, from structures that the learned potential PET-MAD proposed. Each functional has its own relaxations. A ferroelectric cell's permittivity is that of one frozen domain. So a dopant or strain that makes it more polar can lower it here, and yet raise it at room temperature, by bringing the Curie point nearer. No such permittivity has a check against measurements. Of the checks against measurements that bear on such cells, r²SCAN+rVV10 passed 2 and missed 1, as the members' records say."}, {"for": ["Ti"], "about": "DFT in VASP at 0 K, in small ordered cells, from structures that the learned potential PET-MAD proposed. Each functional has its own relaxations. A ferroelectric cell's permittivity is that of one frozen domain. So a dopant or strain that makes it more polar can lower it here, and yet raise it at room temperature, by bringing the Curie point nearer. No such permittivity has a check against measurements. Of the checks against measurements that bear on such cells, r²SCAN+rVV10 passed 2 and missed 3, as the members' records say."}], "members": [{"member": "Hf", "note": "Its own record lists a doubt.", "r²SCAN+rVV10": 26.7, "PBEsol": 28.8, "LDA": 32.8}, {"member": "Ti", "note": "By formal charges, its ions' shifts give a polarisation in µC/cm² of 16.3 in r²SCAN+rVV10, 18.4 in PBEsol and 14.9 in the LDA. Its own record lists a doubt.", "r²SCAN+rVV10": 13.9, "PBEsol": 15.9, "LDA": 12.5}, {"member": "Zr", "note": "Its own record lists a doubt.", "r²SCAN+rVV10": 26.3, "PBEsol": 25.1, "LDA": 30.4}], "agreement": {"margin": 0.4, "all methods": {"on_each_member's_sign": {"agree": 3, "disagree": 0}, "on_each_pair's_order": {"agree": 2, "disagree": 0, "too_close_to_tell": 1}}, "PBEsol against r²SCAN+rVV10": {"on_each_member's_sign": {"agree": 3, "disagree": 0}, "on_each_pair's_order": {"agree": 2, "disagree": 0, "too_close_to_tell": 1}, "mean_difference": 0.967, "mean_absolute_difference_as_percent_of_the_mean_size": 7.9, "mean_absolute_difference_in_changes_between_members_as_percent_of_their_mean_size": 25.8}, "LDA against r²SCAN+rVV10": {"on_each_member's_sign": {"agree": 3, "disagree": 0}, "on_each_pair's_order": {"agree": 2, "disagree": 0, "too_close_to_tell": 1}, "mean_difference": 2.93, "mean_absolute_difference_as_percent_of_the_mean_size": 17.3, "mean_absolute_difference_in_changes_between_members_as_percent_of_their_mean_size": 58.6}}}, {"quantity": "the permittivity between fields of ±1 MV/cm normal to the film", "methods_and_checks": [{"for": ["Hf", "Zr"], "about": "DFT in VASP at 0 K, in small ordered cells, from structures that the learned potential PET-MAD proposed. Each functional has its own relaxations. For such cells it has no check against measurements."}, {"for": ["Ti"], "about": "DFT in VASP at 0 K, in small ordered cells, from structures that the learned potential PET-MAD proposed. Each functional has its own relaxations. Of the checks against measurements that bear on such cells, r²SCAN+rVV10 passed none and missed 1, as the members' records say."}], "members": [{"member": "Hf", "note": "Its own record lists a doubt.", "r²SCAN+rVV10": 17.9, "PBEsol": 18.9, "LDA": 17.9}, {"member": "Ti", "note": "Its own record lists a doubt.", "r²SCAN+rVV10": 29.2, "PBEsol": 30.4, "LDA": 28.5}, {"member": "Zr", "note": "Its own record lists a doubt.", "r²SCAN+rVV10": 19.5, "PBEsol": 20.5, "LDA": 19.1}], "agreement": {"margin": 0.9, "all methods": {"on_each_member's_sign": {"agree": 3, "disagree": 0}, "on_each_pair's_order": {"agree": 3, "disagree": 0}}, "PBEsol against r²SCAN+rVV10": {"on_each_member's_sign": {"agree": 3, "disagree": 0}, "on_each_pair's_order": {"agree": 3, "disagree": 0}, "mean_difference": 1.07, "mean_absolute_difference_as_percent_of_the_mean_size": 4.8, "mean_absolute_difference_in_changes_between_members_as_percent_of_their_mean_size": 1.8}, "LDA against r²SCAN+rVV10": {"on_each_member's_sign": {"agree": 3, "disagree": 0}, "on_each_pair's_order": {"agree": 3, "disagree": 0}, "mean_difference": -0.367, "mean_absolute_difference_as_percent_of_the_mean_size": 1.7, "mean_absolute_difference_in_changes_between_members_as_percent_of_their_mean_size": 6.2}}}, {"quantity": "the gap, in eV", "methods_and_checks": ["DFT in VASP at 0 K, in small ordered cells, from structures that the learned potential PET-MAD proposed. Each functional has its own relaxations, but for the hybrids and any G₀W₀, which are on the r²SCAN+rVV10 structures. Of the checks against measurements that bear on such cells, HSE06 passed 1 and missed none, as the members' records say."], "members": [{"member": "Hf", "note": "Its own record lists a doubt.", "r²SCAN+rVV10": 4.48, "PBEsol": 3.92, "LDA": 3.91, "HSE06": 5.55, "dielectric-dependent hybrid": 6.15}, {"member": "Ti", "note": "Its own record lists a doubt.", "r²SCAN+rVV10": 2.45, "PBEsol": 2.15, "LDA": 2.04, "HSE06": 3.59, "dielectric-dependent hybrid": 3.73}, {"member": "Zr", "note": "Its own record lists a doubt.", "r²SCAN+rVV10": 4.07, "PBEsol": 3.53, "LDA": 3.57, "HSE06": 5.13, "dielectric-dependent hybrid": 5.64}], "agreement": {"margin": 0.02, "all methods": {"on_each_member's_sign": {"agree": 3, "disagree": 0}, "on_each_pair's_order": {"agree": 3, "disagree": 0}}, "PBEsol against r²SCAN+rVV10": {"on_each_member's_sign": {"agree": 3, "disagree": 0}, "on_each_pair's_order": {"agree": 3, "disagree": 0}, "mean_difference": -0.467, "mean_absolute_difference_as_percent_of_the_mean_size": 12.7, "mean_absolute_difference_in_changes_between_members_as_percent_of_their_mean_size": 12.8}, "LDA against r²SCAN+rVV10": {"on_each_member's_sign": {"agree": 3, "disagree": 0}, "on_each_pair's_order": {"agree": 3, "disagree": 0}, "mean_difference": -0.493, "mean_absolute_difference_as_percent_of_the_mean_size": 13.5, "mean_absolute_difference_in_changes_between_members_as_percent_of_their_mean_size": 7.9}, "HSE06 against r²SCAN+rVV10": {"on_each_member's_sign": {"agree": 3, "disagree": 0}, "on_each_pair's_order": {"agree": 3, "disagree": 0}, "mean_difference": 1.09, "mean_absolute_difference_as_percent_of_the_mean_size": 29.7, "mean_absolute_difference_in_changes_between_members_as_percent_of_their_mean_size": 3.9}, "dielectric-dependent hybrid against r²SCAN+rVV10": {"on_each_member's_sign": {"agree": 3, "disagree": 0}, "on_each_pair's_order": {"agree": 3, "disagree": 0}, "mean_difference": 1.51, "mean_absolute_difference_as_percent_of_the_mean_size": 41.1, "mean_absolute_difference_in_changes_between_members_as_percent_of_their_mean_size": 19.2}}}]}